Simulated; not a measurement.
{"formula": "Rb3CeF6", "space_group": "Fm-3m", "property": "phonon spectrum", "method": {"name": "harmonic phonons by finite displacements in r²SCAN+U", "program": "Our DFT code for the forces and phonopy 4.13 for the interpolation, with our own scripts for the force constants and sums", "known_error": "In our tests of r²SCAN, 11 of 136 crystals with a measured structure had an imaginary mode, and in 7 crystals whose lowest mode was at 20i to 73i cm⁻¹, VASP's lay within 9 cm⁻¹ of it."}, "notes": ["The force constants are from frozen waves at 3 distinct wavevectors, on a superlattice that is at least 13 Å across.", "The LO–TO splitting is from Born charges and ε∞ found by perturbation theory in our DFT code with PBEsol+U, on the crystal as relaxed in PBEsol+U, with a U of 4 eV on Ce, so the longitudinal modes and the highest frequency are less sure than the rest.", "The zone's boundary is listed only where a wave doubles the cell.", "The dispersion's lines are in the reciprocal axes of the conventional cell, and run from Γ up to the wave that doubles the primitive cell. A point with * is interpolated, which is least sure for the lowest branches, and can make a real mode imaginary. At ζ = 0 the longitudinal modes have their shift for that direction.", "A negative frequency is an imaginary one.", "The remaining notes are on the crystal's structure and ground state.", "A real form can lie above another if it is made at high pressure or temperature. DFT can also misrank two forms, as r²SCAN puts rutile above anatase, and hcp Co above bcc.", "In our tests on UO₂, CeO₂ and CeF₃, the gap in r²SCAN+U was about 1 to 3 eV too narrow (against the measured gaps in Chen and Kaltsoyannis, J. Phys. Chem. C 126, 11426, 2022; Lukens et al., Chemical Science, 2023; and Itoh et al., Journal of Luminescence, 2009).", "r²SCAN+U can choose the wrong magnetic order, or give one to a crystal that really has none."], "caution": "Some of these results are doubtful; see the notes after them.", "values": {"has_imaginary_modes": true, "most_imaginary_frequency_cm-1": -104, "most_imaginary_at": "Γ", "highest_frequency_cm-1": 483, "optical_frequencies_at_gamma_cm-1": [-104, -104, -104, -70, -70, -70, -60, -60, -60, -54, -54, -54, 93, 93, 93, 147, 147, 147, 151, 151, 151, 377, 377, 377, 377, 377, 483], "frequencies_at_zone_boundary_cm-1": {"X": [-103, -82, -82, -74, -74, -51, -51, -40, -24, -21, -21, 45, 57, 59, 59, 88, 88, 99, 99, 100, 157, 160, 160, 181, 376, 378, 378, 385, 421, 477], "L": [-97, -93, -93, -71, -70, -70, -54, -54, -42, -42, -21, 26, 71, 71, 75, 112, 112, 114, 126, 126, 131, 131, 155, 158, 376, 376, 378, 378, 447, 477]}, "dispersion_cm-1": {"(ζ, 0, 0)": {"ζ = 0": [-104, -104, -104, -70, -70, -60, -60, -60, -54, -54, -54, 0, 0, 0, 56, 93, 93, 122, 147, 147, 147, 151, 151, 153, 377, 377, 377, 377, 442, 483], "ζ = 1/2*": [-104, -95, -95, -69, -69, -59, -59, -51, -41, -38, -38, 29, 29, 49, 71, 90, 90, 115, 127, 127, 152, 153, 159, 159, 377, 378, 378, 378, 437, 480], "ζ = 1": [-103, -82, -82, -74, -74, -51, -51, -40, -24, -21, -21, 45, 57, 59, 59, 88, 88, 99, 99, 100, 157, 160, 160, 181, 376, 378, 378, 385, 421, 477]}, "(ζ, ζ, 0)": {"ζ = 0": [-104, -104, -104, -70, -70, -60, -60, -60, -54, -54, -54, 0, 0, 0, 56, 93, 93, 122, 147, 147, 147, 151, 151, 153, 377, 377, 377, 377, 442, 483], "ζ = 1/2*": [-96, -94, -93, -70, -65, -61, -59, -58, -44, -26, -22, 29, 55, 63, 73, 87, 113, 115, 127, 130, 131, 134, 155, 170, 374, 377, 378, 381, 441, 478], "ζ = 1": [-103, -82, -82, -74, -74, -51, -51, -40, -24, -21, -21, 45, 57, 59, 59, 88, 88, 99, 99, 100, 157, 160, 160, 181, 376, 378, 378, 385, 421, 477]}, "(ζ, ζ, ζ)": {"ζ = 0": [-104, -104, -104, -70, -70, -60, -60, -60, -54, -54, -54, 0, 0, 0, 56, 93, 93, 122, 147, 147, 147, 151, 151, 153, 377, 377, 377, 377, 442, 483], "ζ = 1/4*": [-101, -99, -99, -70, -70, -65, -59, -59, -45, -42, -42, 37, 40, 40, 59, 102, 102, 122, 134, 134, 145, 147, 147, 158, 376, 376, 378, 378, 444, 481], "ζ = 1/2": [-97, -93, -93, -71, -70, -70, -54, -54, -42, -42, -21, 26, 71, 71, 75, 112, 112, 114, 126, 126, 131, 131, 155, 158, 376, 376, 378, 378, 447, 477]}}, "density_of_states": {"bin_width_cm-1": 25, "percent_of_modes": [1, 4, 9, 5, 9, 9, 7, 1, 0, 0, 0, 0, 0, 0, 1, 13, 0, 3, 0, 3], "percent_imaginary": 36.2}, "mean_frequency_cm-1": null, "zero_point_energy_meV_per_atom": null, "vibrational_entropy_J_per_K_mol_atoms": null, "isochoric_heat_capacity_J_per_K_mol_atoms": null}, "structure": {"cell": {"a": 9.819}, "sites": [["Rb", "4a", 0, 0, 0], ["Rb", "8c", 0.25, 0.25, 0.25], ["Ce", "4b", 0.5, 0.5, 0.5], ["F", "24e", 0.2679, 0, 0]], "relaxed_in": "r²SCAN+U (U = 1 eV on Ce)", "starting_structure": "a calculated one from the Materials Project"}, "ground_state": {"method": "r²SCAN+U", "program": "our DFT code", "energy_above_hull_meV_per_atom": 106, "magnetic_order": "ferromagnetic", "kind_of_order_is_decided_in_this_method": false}, "notes_on_the_results": {"notes": ["There are imaginary modes at 3 of the 3 wavevectors that were calculated. The lowest calculated mode is 104i cm⁻¹ at Γ. It has 100% of its kinetic energy on F. F moves furthest. So the crystal would distort at 0 K, unless zero-point motion prevents it. Heat can make such a structure stable, which harmonic phonons can't show.", "The optical frequencies at Γ are without the shift of the longitudinal modes, which takes none above the highest.", "The sums over the modes don't count as values, since they need every mode to be real. With every imaginary mode, which is 36.2% of all, taken as a real one of the same size, the sums over the zone give a mean frequency of 150 cm⁻¹, a zero-point energy of 27.8 meV per atom, and at 298 K an entropy of 42.9 and a heat capacity of 23.3 J/(K·mol of atoms). The lowest gap in the spectrum runs from 75 to 85 cm⁻¹.", "The forces are those of its calculated ferromagnetic order at 0 K.", "The remaining notes are on the crystal's structure and ground state.", "Another structure of this formula, one from Alexandria in space group P2_1/c, lies 80 meV per atom below the crystal.", "The magnetic order is undecided, since the lowest states are too close to rank with confidence."]}, "run_times": {"this_property": ["Our DFT code, r²SCAN+U single point (10 atoms, 128 k-points, spin-polarised): 60 s on 4 vCPUs (Intel Xeon).", "Our DFT code, r²SCAN+U single point, 12 runs (spin-polarised): from 41 s (10 atoms, 128 k-points) to 5.3 min (20 atoms, 64 k-points) on 16 vCPUs, summing to 29 min.", "Our DFT code, PBEsol+U single point, 5 runs (10 atoms, spin-polarised): from 3 s (3×3×3 k-mesh, light settings) to 14 s (6×6×6 k-mesh) on 4 vCPUs (Intel Xeon), summing to 41 s.", "Our DFT code, PBEsol+U search for the lowest filling of the orbitals, 2 runs (10 atoms, 16 k-points, spin-polarised, light settings): 4 to 5 s each on 4 vCPUs (Intel Xeon).", "Our DFT code, PBEsol+U relaxation (10 atoms, 4×4×4 k-mesh, spin-polarised, 5 steps): 26 s on 4 vCPUs (Intel Xeon).", "Our DFT code, PBEsol+U single point with band energies, 2 runs (10 atoms, 6×6×6 k-mesh, spin-polarised): 17 s (bands at 12 k-points) and 18 s (bands at 21 k-points) on 4 vCPUs (Intel Xeon).", "Our DFT code, PBEsol+U DFPT permittivity and Born charges with their ground state (10 atoms, 4×4×4 k-mesh, spin-polarised): 61 s on 4 vCPUs (Intel Xeon).", "phonopy, phonon spectrum and thermal properties from given force constants (10 atoms): 3 s on 4 vCPUs (AMD EPYC).", "phonopy, phonon density of states from given force constants (10 atoms): 2 s on 4 vCPUs (AMD EPYC).", "phonopy, phonon dispersion from given force constants (10 atoms): 2 s on 4 vCPUs (AMD EPYC).", "Together these used 8.1 vCPU-hours."]}}